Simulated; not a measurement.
{"formula": "Au3SnP7", "space_group": "P2_1/m", "property": "point defect", "of": {"defect": "As on P's site", "site": ["P", "2e", 0.2635, 0.25, 0.7146]}, "method": {"name": "HSE06 supercell at one k-point, with the atoms held where r²SCAN left them after a search in PBEsol, and corrected for its size", "program": "VASP 6.6.1, with our DFT code for the band gap and the permittivities, and pydefect 0.10.1 for the correction"}, "notes": ["An electron that might trap itself beside it wasn't sought. Only the nearest neighbours are listed, so longer bonds may be left out."], "caution": "The crystal's structure or ground state is in some doubt; see the notes after the results.", "structure": {"cell": {"a": 6.331, "b": 11.06, "c": 6.449, "beta": 108.72}, "sites": [["Au", "2e", 0.0715, 0.25, 0.3157], ["Au", "4f", 0.3146, 0.6, 0.6881], ["Sn", "2e", 0.69, 0.25, 0.9585], ["P", "2e", 0.2635, 0.25, 0.7146], ["P", "4f", 0.1653, 0.0788, 0.8337], ["P", "4f", 0.2004, 0.5882, 0.2908], ["P", "4f", 0.2812, 0.0917, 0.195]], "relaxed_in": "r²SCAN", "starting_structure": "a calculated one from the Materials Project"}, "values": {"host_band_gap_eV": 0.47, "stable_charges": [0], "transition_levels": []}, "ground_state": {"method": "r²SCAN", "program": "our DFT code", "energy_above_hull_meV_per_atom": 0, "magnetic_order": "none"}, "notes_on_the_results": {"notes": ["Charges from +2 to −2 were calculated, in a supercell of 66 atoms whose images lie 10.4 Å apart. There, at one mean-value k-point, away from Γ, VASP relaxed 17 defect structures with PBEsol, and then, with r²SCAN, the best at each charge that the defect held. A relaxation stops, often at its first step in the second functional, once it is predicted to gain under 4 meV more in the first or 8 meV in the second, and that gain is counted. One that runs out of steps may have up to 50 meV left. The size correction (after Kumagai and Oba) uses a static permittivity of 16.7 to 19.2 by axis, from our DFT code's perturbation theory with r²SCAN. That functional gives this crystal a direct gap of only 0.41 eV, so the permittivity is a rough one, from a coarse k-mesh that avoids the points of high symmetry. Of three sites it is on the one that is lowest at a charge of 0, by 0.08 and 0.12 eV in PBEsol. Its other charges were started only there, and on another site its levels may differ. Of the four sites that P has, only three were calculated.", "VASP then ran HSE06 on one of the defect's structures and on the perfect cell, with the atoms held. Those are the states that were stable in r²SCAN or might become so, and the hybrid hasn't tested any other charge. The valence-band top is the perfect cell's highest level, moved by r²SCAN's step from its k-point to the true top, and the gap of 0.5 eV is HSE06's by our DFT code. These values leave out spin–orbit coupling, which widens the ground state's gap by 0.02 eV.", "The defect is neutral at every Fermi level, with no level found in the gap. No positive state was found to be stable in the gap. No negative state was found to be stable in the gap.", "Counting from the valence-band top, the study from r²SCAN's energies, in the same gap, has no level in the gap.", "At a charge of 0, it has 2 P at 2.32 Å, 1 Au at 2.56 Å and 1 Sn at 2.71 Å, where P had 2 P at 2.21 Å, 1 Au at 2.47 Å and 1 Sn at 2.65 Å.", "The remaining notes are on the crystal's structure and ground state.", "In r²SCAN, a gap as narrow as this crystal's is often half the real one, or less."], "on_the_method": {"known_error": "This sort of defect wasn't checked systematically, but donors' levels deeper than 0.1 eV were 0.3 eV from measured ones on average, and anion vacancies' 0.5 eV."}}, "run_times": {"this_property": ["Our DFT code, r²SCAN single point (22 atoms, 24 k-points): 18 s on 4 vCPUs (AMD EPYC).", "Our DFT code, HSE06 single point with band energies, 3 runs (22 atoms, 40 k-points): from 3.0 min (bands at 4 k-points) to 4.3 min (bands at 10 k-points) on 32 vCPUs (AMD EPYC), summing to 12 min.", "Our DFT code, r²SCAN single point with band energies (22 atoms, 48 k-points, bands at 4 k-points): 10 s on 16 vCPUs (AMD EPYC).", "Our DFT code, r²SCAN DFPT permittivity and Born charges with their ground state (22 atoms, 18 k-points): 3.5 min on 16 vCPUs (AMD EPYC).", "Our DFT code, r²SCAN DFPT Γ-point phonons with their ground state (22 atoms, 18 k-points): 26 min on 16 vCPUs (AMD EPYC).", "pydefect, finite-size charge corrections, 12 runs: 2 s each on 4 vCPUs (AMD EPYC), summing to 24 s.", "Its runs, timed or not, include those on the perfect crystal, and the semilocal search for the defect's structures."]}}